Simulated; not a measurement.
{"formula": "Ca6ZnGa3", "space_group": "P2_1/m", "property": "Bader charges", "method": {"name": "r²SCAN, with Bader's analysis of the density", "program": "our DFT code", "known_error": "In our tests on over 100 crystals, our DFT code's and VASP's mean charges of an element differed by 0.01 e in the median, and by about 0.3 e at most, in perchlorates, where our DFT code's match a calculation with all the electrons."}, "notes": ["Sites are numbered by element in the order of the structure's list, and are given only where an element's atoms differ by 0.05 e or more.", "A Bader charge is not an oxidation state: in a salt it's usually smaller, and in an alloy it also counts how the atoms share the space.", "Our own script averages the atoms' charges, and gives any maximum of the density on a bond between two like atoms of a non-metal or metalloid to those atoms.", "Electrons between the atoms, as in an electride, count as an atom's unless the density has a maximum there."], "structure": {"cell": {"a": 9.208, "b": 5.191, "c": 12.031, "beta": 111.44}, "sites": [["Ca", "2e", 0.0206, 0.25, 0.4106], ["Ca", "2e", 0.2508, 0.25, 0.9988], ["Ca", "2e", 0.3661, 0.25, 0.6407], ["Ca", "2e", 0.3799, 0.25, 0.3625], ["Ca", "2e", 0.6617, 0.25, 0.1742], ["Ca", "2e", 0.8335, 0.25, 0.8332], ["Zn", "2e", 0.5439, 0.25, 0.9061], ["Ga", "2e", 0.0823, 0.25, 0.7228], ["Ga", "2e", 0.7457, 0.25, 0.5314], ["Ga", "2e", 0.9714, 0.25, 0.1288]], "relaxed_in": "r²SCAN", "starting_structure": "a calculated one from the Alexandria database"}, "values": {"mean_charges_e": {"Ca": 1.23, "Zn": -2.0, "Ga": -1.79}, "charges_of_unlike_sites_e": {"Ca1": 1.26, "Ca2": 1.28, "Ca3": 1.18, "Ca4": 1.18, "Ca5": 1.23, "Ca6": 1.25, "Ga1": -1.39, "Ga2": -2.35, "Ga3": -1.64}, "mean_basin_volumes_Å3": {"Ca": 16.8, "Zn": 43.2, "Ga": 41.2}}, "ground_state": {"method": "r²SCAN", "program": "our DFT code", "energy_above_hull_meV_per_atom": 70, "magnetic_order": "none"}, "run_times": {"this_property": ["Our DFT code, r²SCAN single point with Bader charges (20 atoms, 180 k-points): 70 s on 16 vCPUs (Intel Xeon)."]}}